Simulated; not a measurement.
{"formula": "Co3S4", "space_group": "Fd-3m", "property": "relaxed structure and ground state", "method": {"name": "B3LYP", "program": "dft", "in_general": "The crystal is relaxed with density functional theory in a plane-wave PAW code, using B3LYP, a hybrid functional that was fitted to molecules, with a fifth of exact exchange, with spin. DFT starts from a learned potential's guess (PET-MAD or PET-OMat) where that lies near the starting structure, and from the starting structure too where the guess goes far. A few collinear magnetic orders are tried wherever a moment survives, and the relaxation keeps the starting symmetry unless such an order lowers it. All this is at 0 K, for perfectly ordered crystals, without zero-point energy, spin–orbit coupling, a Hubbard U or long-range dispersion forces. Here r²SCAN relaxes each crystal first and searches its magnetic orders. B3LYP then relaxes it again on a coarser k-mesh, and its energy is corrected to the usual mesh by the change that r²SCAN shows between the two. In HSE06, where we tested it, that leaves an error of about 2 meV per atom in an insulator, and up to 20 in a metal. Where both functionals give a crystal no moments and a gap of over 0.15 eV, and r²SCAN shows that the coarser mesh displaces its structure, that is corrected in the same way.", "caveats": ["The hcp Co that was compared keeps the crystal's symmetry. In our tests in HSE06, a state of its d orbitals with lower symmetry lay up to 0.11 eV per atom below that, though still above fcc Co."]}, "notes": ["The hcp Co that was compared keeps the crystal's symmetry. In our tests in HSE06, a state of its d orbitals with lower symmetry lay up to 0.11 eV per atom below that, though still above fcc Co."], "caution": "Some of these results are doubtful; see the notes after them.", "values": {"volume_Å3_per_atom": 16.3, "density_g_per_cm3": 4.44, "formation_energy_eV_per_atom": -0.612, "band_gap_eV": 2.1, "least_direct_gap_eV": 2.54, "magnetic_order": "antiferromagnetic", "net_spin_moment_μB_per_formula_unit": 0.0, "largest_atomic_spin_moment_μB": 2.41}, "structure": {"origin_choice": 2, "cell": {"a": 9.699}, "sites": [["Co", "8a", 0.125, 0.125, 0.125], ["Co", "16d", 0.5, 0.5, 0.5], ["S", "32e", 0.2636, 0.2636, 0.2636]], "relaxed_in": "B3LYP", "starting_structure": "a measured one from the Crystallography Open Database", "before_relaxation": {"space_group": "Fd-3m", "origin_choice": 2, "cell": {"a": 9.401}, "sites": [["Co", "8a", 0.125, 0.125, 0.125], ["Co", "16d", 0.5, 0.5, 0.5], ["S", "32e", 0.26, 0.26, 0.26]]}}, "measured": ["Measured at an unlisted temperature: a = 9.401 Å (Lundqvist and Westgren, Zeitschrift für anorganische und allgemeine Chemie, 1938; COD 1011005). Cells that old were often given in kX units, and so may be 0.2% too short. The relaxed volume is 9.8% larger. In the measured cell, the relaxed fractional coordinates put every atom within 0.06 Å of its measured place."], "notes_on_the_results": {"notes": ["Relaxed Co₃S₄: space group Fd-3m, 14 atoms in the primitive cell, 16.30 Å³ per atom, 4.44 g/cm³", "Neighbours: Co1 has 4 S at 2.33 Å [CoS₄ tetrahedron]. Co2 has 6 S at 2.30 Å [CoS₆ octahedron, angles 83 to 97°]. S has 4 Co (3 at 2.30 and 1 at 2.33 Å). The shortest Co–Co distance is 3.43 Å.", "Formation energy: −0.612 eV per atom, from ferromagnetic fcc Co (space group Fm-3m; B3LYP puts this form 191 meV per atom lower than hcp Co) and orthorhombic S₈ (space group Fddd).", "Magnetism: antiferromagnetic, with no net moment. Spins are opposed in all of the Co1–Co1 pairs at 4.20 Å. The spins form alternating (100) layers, 2.4 Å apart. The moments within atomic spheres, whose radii are about 0.4 of each atom's shortest bond and so grow with it, are Co1 ±2.41 μB. r²SCAN searched the magnetic orders from 16 collinear starts, and its best with opposed spins was then relaxed in B3LYP, as were parallel spins. In B3LYP it lies 30 meV per magnetic atom below them. In r²SCAN itself, the best order with opposed spins lies 128 meV per magnetic atom below parallel spins. The parallel state has little or no gap there.", "r²SCAN had relaxed the crystal to 15.05 Å³ per atom.", "In our tests HSE06 gave gaps of over 1 eV to several magnetic chalcogenides of V to Ni that may really be metals. So this one's gap may be false too, and its energy and structure are less sure than usual.", "Band gap (B3LYP): 2.10 eV, indirect, from a point near k = (0.33, 0.33, 0.33) to a point near k = (1, 0.08, 0). The least direct gap is 2.54 eV, at a point near k = (0.49, 0.49, 0). On this structure r²SCAN's gap is 0.70 eV, from a point near k = (0.49, 0.49, 0) to a point near k = (1, 0.08, 0), and its least direct gap is 0.83 eV. Here k is in the reciprocal axes of the conventional cell."], "on_the_method": {"caveats": ["In our tests HSE06 gave gaps of over 1 eV to several magnetic chalcogenides of V to Ni that may really be metals. So this one's gap may be false too, and its energy and structure are less sure than usual."]}}, "run_times": {"this_calculation": ["r²SCAN single point, 21 runs (14 atoms): from 7 s (6×6×6 k-mesh, light settings) to 31 s (6×6×6 k-mesh, spin-polarised, light settings) on 4 vCPUs, summing to 5.6 min.", "r²SCAN single point, 5 runs (spin-polarised, light settings): from 10 s (14 atoms, 6×6×6 k-mesh) to 34 s (28 atoms, 108 k-points) on 16 vCPUs, summing to 1.7 min.", "r²SCAN relaxation, 3 runs (14 atoms): from 7 s (6×6×6 k-mesh, 5 steps) to 12 s (6×6×6 k-mesh, spin-polarised, 7 steps) on 16 vCPUs (AMD EPYC), summing to 28 s.", "B3LYP single point, 4 runs (14 atoms, spin-polarised): from 14 s (3×3×3 k-mesh) to 48 s (4×4×4 k-mesh) on 16 vCPUs (AMD EPYC), summing to 2.1 min.", "PBEsol+U single point, 14 runs (14 atoms, 16 k-points, spin-polarised): 4 to 12 s each on 4 vCPUs, summing to 1.9 min.", "PBEsol+U search for the lowest filling of the orbitals, 3 runs (14 atoms, 16 k-points, spin-polarised, light settings): 14 to 33 s each on 4 vCPUs (Intel Xeon), summing to 72 s.", "B3LYP single point, 3 runs (14 atoms, 4×4×4 k-mesh, spin-polarised): 78 s to 2.7 min each on 16 vCPUs, summing to 6.5 min.", "B3LYP relaxation, 3 runs (14 atoms, 4×4×4 k-mesh, spin-polarised): from 98 s (4 steps) to 2.0 min (5 steps) on 16 vCPUs (AMD EPYC), summing to 5.5 min.", "r²SCAN single point with band energies (14 atoms, 6×6×6 k-mesh, bands at 30 k-points, spin-polarised): 22 s on 16 vCPUs (Intel Xeon).", "r²SCAN single point with band energies, 2 runs (14 atoms, 6×6×6 k-mesh, spin-polarised): 19 s (bands at 15 k-points) and 23 s (bands at 17 k-points) on 4 vCPUs (Intel Xeon).", "B3LYP single point with band energies (14 atoms, 3×3×3 k-mesh, bands at 4 k-points, spin-polarised): 45 s on 16 vCPUs (AMD EPYC).", "Together these used 5.2 vCPU-hours."]}}